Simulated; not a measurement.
{"formula": "LuBiTe3", "space_group": "R3m", "property": "refractive index and optical absorption", "method": {"name": "r²SCAN+rVV10 by independent particles, moved to HSE06's gap, without excitons, local fields, phonons or spin–orbit coupling", "program": "dft", "known_error": "In our test on PbTe, whose gap spin–orbit coupling nearly closes, this method falsely made it a solar cell of 28% efficiency."}, "notes": ["Local fields would lower the index and the absorption most for light polarised perpendicular to its layers. In our tests on four layered semiconductors, that index less the one within the layers was 0.2 to 0.6 too high, so a large birefringence may be half the real one, and a small one many times too small or of the wrong sign.", "The onsets share the error of HSE06's gap. In our tests on 56 compounds of Tl, Pb or Bi, HSE06 without spin–orbit coupling missed the measured gap by 0.5 eV on average, and was usually too wide.", "Coordinates of k are in the reciprocal axes of the conventional cell.", "The remaining notes are on the crystal's structure and ground state.", "The ground state's two gaps alone don't show whether spin–orbit coupling has inverted the bands.", "Without spin–orbit coupling, the gap in r²SCAN+rVV10 of a compound of Pb, Bi or Po can be far wider than the real one, as it is in PbTe and Bi₂Te₃.", "With spin–orbit coupling a gap in r²SCAN+rVV10 is usually too narrow, unless the bands are inverted, so it needn't be nearer the real one than the gap without."], "caution": "Some of these results are doubtful; see the notes after them.", "structure": {"cell": {"a": 4.317, "c": 31.247}, "sites": [["Lu", "3a", 0, 0, 0], ["Bi", "3a", 0, 0, 0.2031], ["Te", "3a", 0, 0, 0.3837], ["Te", "3a", 0, 0, 0.607], ["Te", "3a", 0, 0, 0.8152]], "relaxed_in": "r²SCAN+rVV10", "starting_structure": "a calculated one from the Materials Project"}, "values": {"refractive_index_at_long_wavelengths": 3.75, "electronic_permittivity": 14.1, "refractive_index_at_589_nm": 4.56, "refractive_index_at_589_nm_by_polarisation": {"across c": 4.48, "along c": 4.75}, "birefringence_at_long_wavelengths": 0.127, "birefringence_at_589_nm": 0.267, "abbe_number": null, "onset_of_direct_absorption_at_1_per_μm_eV": 1.42, "onset_above_band_gap_eV": 0.0, "onset_of_direct_absorption_at_10_per_μm_eV": 1.67, "direct_absorption_at_589_nm_per_μm": 27, "efficiency_of_an_ideal_solar_cell_0.5_μm_thick_by_direct_absorption_percent": 32.8}, "ground_state": {"method": "r²SCAN+rVV10", "program": "dft", "energy_above_hull_meV_per_atom": 23, "magnetic_order": "none"}, "notes_on_the_results": {"notes": ["Spin–orbit coupling takes much of HSE06's gap, so this spectrum, which lacks it, may be far from the real one.", "Every transition is moved up by 0.15 eV, which makes the least direct gap 1.42 eV, as in HSE06. That is also its band gap.", "The transition across r²SCAN+rVV10's least direct gap, at a point near k = (0.01, 0.01, 1.5), is allowed: its Kane energy 2|p|²/m is 1.42 eV, as a mean over polarisations (0.73 across c and 2.8 along c).", "Up to 8 eV, the mean ε₂, smoothed by 0.1 eV, has a peak of 29 at 3.2 eV.", "Light of 589 nm lies above the direct gap, so the index there is the real part of a complex one, which we haven't tested and which can change fast with the wavelength. The mean index doesn't rise from 656 nm to 486, where it is 4.71 and 4.36, so it has no Abbe number.", "Sunlight (AM1.5G) offers 32.0 mA/cm² above the band gap of 1.42 eV, of which a film 500 nm thick on a mirror, with no reflection at its front, absorbs 31.7. With only the radiative loss of a perfect absorber with that gap, a film's efficiency would be 32.8%.", "Spin–orbit coupling, which is left out, narrows the least direct gap by 1.34 eV, and may move the onsets by as much. A solar cell's efficiency could be far from this one.", "Spin–orbit coupling may invert these bands, which would make this spectrum's edge false."]}, "run_times": {"this_property": ["HSE06 single point with band energies (5 atoms, 100 k-points, bands at 4 k-points): 44 s on 16 vCPUs (Intel Xeon).", "r²SCAN+rVV10 single point with independent-particle optics (5 atoms, 100 k-points, 79 bands, k·p interpolation between the k-points): 44 s on 4 vCPUs (Intel Xeon).", "r²SCAN+rVV10 single point with independent-particle optics (5 atoms, 100 k-points, 1 k-point for the optics, 14 empty bands): 42 s on 4 vCPUs (Intel Xeon).", "Together these used 17 vCPU-minutes."]}}